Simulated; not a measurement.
{"formula": "LaYCuZn", "space_group": "F-43m", "property": "orbital make-up of the electronic states", "method": {"name": "r²SCAN, with Löwdin's projections of the states", "program": "our DFT code", "known_error": "In our tests on 61 crystals, our DFT code and VASP agreed within 0.05 eV on a centre and 1 point on a share nine times in ten, but another choice of orbitals often changes a share by 10 to 60% of itself, and typically moves a centre by 0.1 eV, or by 0.3 for an early metal's d and 0.7 for a metal's p."}, "notes": ["Our DFT code projects the states on free atoms' orbitals, made orthogonal by Löwdin's method, and our own script averages over energy, so counts and shares are approximate.", "A shell's centre is the mean energy of the middle 80% of its filled states, over all its element's atoms, and its marks are the means around their 10% and 90% points. Its count includes its share of the bonds, so a formally empty shell has one too.", "In our tests against measurement (in arXiv:1505.05245 and arXiv:2007.11150), r²SCAN put the d states of Zn and Cd 1.6 to 3.2 eV too high.", "Energies are from the Fermi level, and states are counted down to −12 eV, or −17 for La 5d, Y 4d and Zn 3d. A shell may have gaps between its marks, so its centre is a mean and needn't be a level. Weight in a distant band can pull a mark far out, and the centre too.", "Densities of states are of both spins, and are converged to about 5%, except beside narrow peaks and in dips. Those at the Fermi level are averaged over about 0.1 eV, so beside a steep edge they take in its tail.", "The rest of the states lies in shells that aren't named, such as most elements' outer s, or in no orbital, as between the atoms. Most metals' empty p shells aren't projected on, so their neighbours' counts and shares take in part of that weight.", "The d shells of La and Y are wide enough to take in part of the neighbours' states, so their weight in the filled states and at the Fermi level can be too high.", "The f shell of La is empty in the free atom, so its count is mixed in from other states, and its weight in the filled states and at the Fermi level depends much on the projection."], "structure": {"cell": {"a": 7.235}, "sites": [["La", "4a", 0, 0, 0], ["Y", "4b", 0.5, 0.5, 0.5], ["Cu", "4c", 0.25, 0.25, 0.25], ["Zn", "4d", 0.75, 0.75, 0.75]], "relaxed_in": "r²SCAN", "starting_structure": "a calculated one from the Alexandria database"}, "values": {"filled_shells": {"La 5d": {"electrons_per_atom": 2.8, "centre_eV": -1.85, "lower_mark_eV": -4.2, "upper_mark_eV": -0.3}, "La 4f": {"electrons_per_atom": 0.2, "centre_eV": -1.19, "lower_mark_eV": -3.5, "upper_mark_eV": -0.2}, "Y 4d": {"electrons_per_atom": 2.1, "centre_eV": -1.75, "lower_mark_eV": -4.1, "upper_mark_eV": -0.3}, "Cu 3d": {"electrons_per_atom": 9.7, "centre_eV": -2.97, "lower_mark_eV": -3.2, "upper_mark_eV": -2.7}, "Zn 3d": {"electrons_per_atom": 9.9, "centre_eV": -7.29, "lower_mark_eV": -7.3, "upper_mark_eV": -7.3}}, "states_at_the_fermi_level_per_eV_per_atom": 0.66, "mean_states_per_eV_per_atom_in_ranges_from_the_fermi_level": {"−1.5 to 0 eV": 0.69, "−0.3 to 0 eV": 0.67, "0 to 0.3 eV": 1.01, "0 to 1.5 eV": 0.94}, "shares_at_the_fermi_level_percent": {"La 5d": 38, "Y 4d": 29, "Cu 3d": 5, "La 4f": 4, "the rest": 23}, "states_at_the_fermi_level_per_eV_per_atom_of_its_element": {"La 5d": 0.99, "La 4f": 0.11, "Y 4d": 0.77, "Cu 3d": 0.14, "Zn 3d": 0.012}}, "ground_state": {"method": "r²SCAN", "program": "our DFT code", "energy_above_hull_meV_per_atom": 59, "magnetic_order": "none"}, "notes_on_the_results": {"notes": ["Within 1.5 eV of the Fermi level the density of states, per eV and atom and averaged over about 0.1 eV, is highest (1.90) at +1.35 eV. Within 1.5 eV of the Fermi level it is lowest (0.16) at +0.90 eV."]}, "run_times": {"this_property": ["Our DFT code, r²SCAN single point with density of states (4 atoms, 9×9×9 k-mesh, 16×16×16 k-mesh for the density of states): 45 s on 4 vCPUs (Intel Xeon)."]}}